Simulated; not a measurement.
{"formula": "Ti4CSb2P", "space_group": "P-3m1", "property": "optical response and colour of a metal", "method": {"name": "r²SCAN", "program": "dft", "known_error": "In our tests on 21 metals, its reflectance near 633 nm missed the measured one by 4 percentage points in the median, but by 19 to 28 in copper, TiN and AuAl₂, and in an earlier test by 38 in VN."}, "notes": ["The spectrum is that of independent particles, without local fields or spin–orbit coupling. The free electrons' damping isn't calculated, but taken as 0.1 eV. The transitions between bands are smeared by 0.1 eV, and their lifetimes, which would smooth peaks and dips, are left out.", "A reflectance is a flat surface's at normal incidence, and the colour is that of its mirror reflection in daylight. They and ε are means over polarisations. The film is free-standing and has that mean ε, and the sunlight is AM1.5G. The sphere is far smaller than the wavelength, and a value for a range is a mean over photon energy. The dip is the lowest clear local minimum from 390 to 750 nm, and its place is only rough.", "The lowest plasmon is taken as the first energy at which ε₁ rises through zero with an ε₂ under 2, or under 5 if that zero is sharp. The strongest peak of energy loss can lie far higher. Over 8 eV ε₁ often grazes zero, so the plasmon can be many eV wide, and another zero could have counted. Its energy hasn't been tested against measurement."], "structure": {"cell": {"a": 3.408, "c": 13.032}, "sites": [["Ti", "2d", "1/3", "2/3", 0.0807], ["Ti", "2d", "1/3", "2/3", 0.395], ["C", "1a", 0, 0, 0], ["Sb", "2d", "1/3", "2/3", 0.759], ["P", "1b", 0, 0, 0.5]], "relaxed_in": "r²SCAN", "starting_structure": "a calculated one from the Open Quantum Materials Database"}, "values": {"unscreened_plasma_energy_of_free_electrons_eV": 2.99, "least_unscreened_plasma_energy_over_polarisations_eV": 2.66, "polarisation_of_plasmon_and_onset": "along c", "lowest_plasmon_eV": 18.57, "interband_onset_eV": null, "reflectance_percent": {"450 nm": 47, "550 nm": 44, "633 nm": 54, "650 nm": 56}, "permittivity_at_633_nm": {"ε1": -2.9, "ε2": 17}, "dip_in_reflectance": {"wavelength_nm": 480, "reflectance_percent": 43}, "interband_ε2": {"0.5 eV": 48, "0.75 eV": 39, "1 eV": 38, "1.25 eV": 36, "1.5 eV": 28, "2 eV": 16, "3 eV": 16, "5 eV": 11}, "plasmonic_quality_−ε1/ε2_at_633_nm": 0.17, "colour_CIELAB": {"L*": 73, "a*": 7, "b*": 0, "C*": 7}, "sunlight_absorbed_by_an_opaque_piece_percent": 45, "daylight_through_a_10_nm_film_percent": 31, "width_of_hyperbolic_range_eV": 0.0, "absorption_of_a_small_sphere_in_water_um2_per_um3": {"400 to 700 nm": 14, "700 to 1350 nm": 4.7}, "mean_interband_ε2_from_800_to_2500_nm": 37}, "ground_state": {"method": "r²SCAN", "program": "dft", "energy_above_hull_meV_per_atom": 85, "magnetic_order": "none"}, "notes_on_the_results": {"notes": ["The free electrons' plasma energy is 2.99 eV (2.7 across c and 3.6 along c). The plasmon is given for light polarised along c, where the crystal conducts best. That polarisation's ε₁ first rises through zero at 1.95 eV, but with an ε₂ of 14 that is too damped to count as a plasmon. The lowest zero that is sharp, or has little loss, is the plasmon at 18.57 eV.", "Up to 8 eV, the mean ε₂ of the transitions between bands has a local peak of 17 at 2.8 eV. For light polarised along c, the ε₂ of the transitions between bands is already over 1 at 0.3 eV, the lowest energy that is looked at, so no onset is given. A clear window, in which it stays under 1 just above the plasmon, is looked for only where the plasmon lies under 5 eV.", "At 633 nm, by axis, ε is −4.5 + 19i across c and 0.15 + 14i along c. Depending on the polarisation, it reflects 58% across c and 47% along c, a contrast of 10 points by the unrounded values.", "The absorption of a small sphere of it in water has no strong, clear peak between 0.5 and 5 eV, but rises to 48 μm² per μm³ by 5 eV. The sphere's plasmon needs ε₁ near −3.5 and a small ε₂.", "From 0.44 eV to 1.74 eV, ε₁ is negative for one polarisation and positive for another, and that is the widest of several such stretches. But to count as hyperbolic it has to be larger in size than ε₂ in both, and no such range is 0.05 eV wide. Within that stretch it comes nearest at 1.19 eV, where ε is 9.0 + 40i across c and −7.9 + 36i along c."]}, "run_times": {"this_property": ["r²SCAN single point with independent-particle optics (8 atoms, 676 k-points, 104 bands, k·p interpolation between the k-points): 79 s on 4 vCPUs (AMD EPYC)."]}}